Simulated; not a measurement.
{"formula": "LiNbO3", "space_group": "R-3", "property": "point defect", "of": {"defect": "interstitial Li"}, "method": {"name": "HSE06 supercell at one k-point, with the atoms held where r²SCAN left them after a search in PBEsol, and corrected for its size", "program": "VASP 6.6.1, with our DFT code for the band gap and the permittivities, and pydefect 0.10.1 for the correction", "known_error": "This sort of defect wasn't checked systematically, but donors' levels deeper than 0.1 eV were 0.3 eV from measured ones on average, and anion vacancies' 0.5 eV."}, "notes": ["Charges from +1 to −1 were calculated, in a supercell of 80 atoms whose images lie 10.4 Å apart. There, at one mean-value k-point, away from Γ, VASP relaxed seven defect structures with PBEsol, and then, with r²SCAN, the best at each charge that the defect held. A relaxation stops, often at its first step in the second functional, once it is predicted to gain under 4 meV more in the first or 8 meV in the second, and that gain is counted. One that runs out of steps may have up to 50 meV left. The size correction (after Kumagai and Oba) uses a static permittivity of 11 to 27 by axis.", "Only its likeliest places were calculated, so a lower one may have been missed. Only the nearest neighbours are listed, so longer bonds may be left out.", "In such a compound of Nb, HSE06's gap may be too wide as well as too narrow, and the levels' depths err with it.", "The remaining notes are on the crystal's structure and ground state.", "A real form can lie above another if it is made at high pressure or temperature. DFT can also misrank two forms, as r²SCAN puts rutile above anatase, and hcp Co above bcc.", "In a wide-gap oxide of Ti, V, Nb, Ta, Mo or W, the gap in r²SCAN is typically 0 to 15% below the measured edge of absorption, by our tests."], "caution": "Some of these results are doubtful; see the notes after them.", "structure": {"cell": {"a": 5.209, "c": 14.218}, "sites": [["Li", "6c", 0, 0, 0.1432], ["Nb", "6c", 0, 0, 0.3562], ["O", "18f", 0.0289, 0.3173, 0.2556]], "relaxed_in": "r²SCAN", "starting_structure": "a measured one from the Crystallography Open Database"}, "values": {"host_band_gap_eV": 5.5, "stable_charges": null, "transition_levels": null}, "ground_state": {"method": "r²SCAN", "program": "our DFT code", "energy_above_hull_meV_per_atom": 31, "magnetic_order": "none"}, "notes_on_the_results": {"notes": ["VASP then ran HSE06 on three of the defect's structures and on the perfect cell, with the atoms held. Those are the states that were stable in r²SCAN or might become so, and the hybrid hasn't tested any other charge. The valence-band top is the perfect cell's highest level, moved by r²SCAN's step from its k-point to the true top, and the gap of 5.5 eV is HSE06's by our DFT code.", "The study in r²SCAN has these doubts. A charge more negative than 0 would be unusual for this defect, and isn't counted. Whether a charge more negative than 0 is stable isn't known, since that turns on an energy that this method can't give. The hybrid ran only on its structures, so a level beside a charge of −1 isn't settled here either.", "As the Fermi level rises through the gap, the defect's charge seems to go from +1 to −1. (+1/−1) isn't settled, and came out 4.61 eV above the valence-band top and 0.89 eV below the conduction-band bottom. It takes more than one electron at once, but there the charge 0 lies 0.03 eV higher, so near that a negative U isn't shown.", "Counting from the valence-band top, the study from r²SCAN's energies, in the same gap, has (+1/0) at 4.59 eV; (0/−1) at 4.63 eV. Not all of that study's levels are settled.", "At a charge of +1, it has 6 O at 2.08 to 2.13 Å and 2 Li at 2.36 Å. At a charge of −1, it has 6 O at 2.05 to 2.13 Å and 2 Li at 2.33 Å.", "At a charge of −1 the defect has more electrons than its kind usually holds. The extra electrons may be trapped on the host's atoms beside it, and no run shows whether they would be lower if trapped far away.", "The remaining notes are on the crystal's structure and ground state.", "The crystal lies 31 meV per atom above another structure of this formula, a measured one (COD 2101175) in space group R3c."]}, "run_times": {"this_property": ["Our DFT code, r²SCAN single point (10 atoms, 98 k-points): 4 s on 4 vCPUs (AMD EPYC).", "Our DFT code, HSE06 single point with band energies (10 atoms, 4×4×4 k-mesh, bands at 3 k-points): 20 s on 16 vCPUs (AMD EPYC).", "Our DFT code, r²SCAN single point with band energies (10 atoms, 196 k-points, bands at 4 k-points): 6 s on 4 vCPUs (AMD EPYC).", "Our DFT code, r²SCAN DFPT Γ-point phonons, permittivity and Born charges with their ground state (10 atoms, 98 k-points, further k-points of its own for the field's response): 13 s on 16 vCPUs (AMD EPYC).", "pydefect, finite-size charge corrections, 9 runs: 2 to 5 s each on 4 vCPUs, summing to 25 s.", "Its runs, timed or not, include those on the perfect crystal, and the semilocal search for the defect's structures."]}}